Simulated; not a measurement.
{"formula": "Cu2BeGeS4", "space_group": "I-42m", "property": "second-order optical susceptibility", "method": {"name": "r²SCAN perturbation theory to third order, for the electrons at low frequency with the ions held", "program": "The DFT code, with our own scripts for the figures over directions", "known_error": "In our tests on CdTe, ZnGeP₂, GaAs and ZnO, whose gaps in r²SCAN are under 1.5 eV, the largest entries were 1.2, 1.2, 1.35 and 3.2 times those measured with infrared light (ZnO's by Zu et al., arXiv:2304.14532), and a smaller entry was far rougher."}, "notes": ["The response has local fields but no excitons, and keeps r²SCAN's own gap, which is about 0.8 eV on its k-mesh, though a mesh can miss the band edges.", "d is half of χ⁽²⁾, in Voigt's notation with x, y and z along a, b and c. Symmetry, and Kleinman's at low frequency, gives the entries that aren't listed, and all change sign in the inverted crystal.", "A powder's d is Kurtz and Perry's root mean square over orientations, which ignores phase matching. The largest d is a size, without its sign.", "Copper's filled 3d levels lie too high in r²SCAN, which often makes the gap far too narrow, so the electrons' response may be several times too large.", "A direction in square brackets is a lattice vector's.", "The remaining notes are on the crystal's structure and ground state.", "r²SCAN puts Cu's and Ag's filled d levels too high, so such a compound's gap is typically 0.6 to 1.1 eV too narrow, and can close."], "structure": {"cell": {"a": 5.072, "c": 10.663}, "sites": [["Cu", "4d", 0, 0.5, 0.25], ["Be", "2a", 0, 0, 0], ["Ge", "2b", 0, 0, 0.5], ["S", "8i", 0.2398, 0.2398, 0.1198]], "relaxed_in": "r²SCAN", "starting_structure": "a calculated one, made by putting other elements into a structure from the Materials Project or the Crystallography Open Database and relaxing it with the learned potential PET-OMat"}, "values": {"powder_d_pm_per_V": 15.3, "largest_d_with_pump_and_harmonic_polarised_alike_pm_per_V": 20.9, "light_polarised_for_that_d": "along [221]", "d_pm_per_V": {"d14": 18.1}, "refractive_indices_for_light_polarised": {"across c": 2.746, "along c": 2.911}, "miller_ratio_pm_per_V": 0.048}, "ground_state": {"method": "r²SCAN", "program": "dft", "energy_above_hull_meV_per_atom": 26, "magnetic_order": "none"}, "notes_on_the_results": {"notes": ["Miller's ratio is the powder's d over the cube of the mean linear susceptibility. The run bounds its own numerical error at 0.03 pm/V in an entry of d."]}, "run_times": {"this_property": ["r²SCAN DFPT Raman tensors and χ⁽²⁾ with their ground state (8 atoms, 5×5×5 k-mesh, 9×9×9 k-mesh for the density and further k-points of its own for the field's response): 3.6 min on 16 vCPUs (AMD EPYC)."]}}